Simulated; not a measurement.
{"formula": "Y3In3TiSe8", "space_group": "R-3m", "property": "plasma frequency and Fermi velocity", "method": {"name": "r²SCAN+rVV10", "program": "The DFT code and BoltzTraP2 26.3.1", "known_error": "In our tests on 28 metals, its plasma frequencies missed the measured ones by 13% in the median and were mostly too high, most of all in the magnets Fe and FeSn, at 1.7 and 2.6 times the measured."}, "notes": ["BoltzTraP2 interpolated the bands from 489 irreducible k-points. The sums over the Fermi surface are at 300 K, without spin–orbit coupling. The plasma frequency is Drude's, unscreened. All electrons are taken to have one mean free path λ, which isn't calculated. Correlations that make electrons heavier are left out."], "caution": "Some of these results are doubtful; see the notes after them.", "values": {"plasma_frequency_eV": 0.55, "rms_fermi_velocity_1e5_m_per_s": 2.28, "resistivity_times_mean_free_path_1e-16_ohm_m2": 432, "lowest_plasma_frequency_eV": 0.53, "highest_plasma_frequency_eV": 0.59, "resistivity_times_mean_free_path_along_best_axis_1e-16_ohm_m2": 420, "resistivity_times_mean_free_path_along_worst_axis_1e-16_ohm_m2": 439}, "structure": {"cell": {"a": 8, "c": 22.684}, "sites": [["Y", "9d", 0.5, 0, 0.5], ["In", "9e", 0.5, 0, 0], ["Ti", "3b", 0, 0, 0.5], ["Se", "6c", 0, 0, 0.2384], ["Se", "18h", 0.1536, 0.8464, 0.5679]], "relaxed_in": "r²SCAN+rVV10", "starting_structure": "a calculated one from the Alexandria database"}, "ground_state": {"method": "r²SCAN+rVV10", "program": "dft", "energy_above_hull_meV_per_atom": 70, "magnetic_order": "none"}, "notes_on_the_results": {"notes": ["The plasma frequency is 0.53 eV in the ab plane and 0.59 along c, with a root mean square of 0.55. On their own k-mesh, these sums have 0.063 states per eV and atom at the Fermi level.", "The resistivity times λ is 439 × 10⁻¹⁶ Ω m² in the ab plane and 420 along c, with a harmonic mean of 432.", "In this method it has few carriers, whose number rests on a slight overlap of the bands, so these figures are only rough.", "The remaining notes are on the crystal's structure and ground state.", "The ground state's bands, in r²SCAN+rVV10, touch or overlap only slightly, and that functional can close a real gap."]}, "run_times": {"this_property": ["r²SCAN+rVV10 single point with band energies, 7 runs (15 atoms, 4×4×4 k-mesh): from 11 s (bands at 28 k-points) to 42 s (bands at 320 k-points) on 16 vCPUs (AMD EPYC), summing to 3.4 min.", "BoltzTraP2, band interpolation and Boltzmann transport, 4 runs (15 atoms, 4 bands): from 2 s (28 irreducible k-points) to 3 s (489 irreducible k-points) on 4 vCPUs (AMD EPYC), summing to 10 s.", "Together these used 56 vCPU-minutes."]}}